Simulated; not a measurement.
{"formula": "Y2NiFeO6", "space_group": "P2_1/c", "property": "orbital make-up of the electronic states", "method": {"name": "r²SCAN+U (U = 2.4 eV on Ni and 2.5 eV on Fe), with Löwdin's projections of the states", "program": "our DFT code", "known_error": "In our tests on eleven compounds of Cr to Ni, VASP's U, which acts on other orbitals than our DFT code's, gave the d states 1 to 9 points more of the valence edge, in one made the lowest empty state another band's, and moved the d states' centre up by up to 0.4 eV and the anion's p down by up to 0.6 in the five where those were compared, while another choice of orbitals often changes a share by 10 to 60% of itself."}, "notes": ["Our DFT code projects the states on free atoms' orbitals, made orthogonal by Löwdin's method, and our own script averages over energy, so counts and shares are approximate.", "A shell's centre is the mean energy of the middle 80% of its filled states, over all its element's atoms, and its marks are the means around their 10% and 90% points. Its count includes its share of the bonds, so a formally empty shell has one too.", "What a shell has below the lowest energy that is counted, as in the 2s bands of N, O and F, is left out, so its count can be short.", "Energies are from the Fermi level, and states are counted down to −12 eV. A shell may have gaps between its marks, so its centre is a mean and needn't be a level. Weight in a distant band can pull a mark far out, and the centre too.", "The U lowers the filled states of the shell that it acts on and raises the empty ones, so these figures depend on its size.", "Densities of states are of both spins, and are converged to about 5%, except beside narrow peaks and in dips. Those at the Fermi level are averaged over about 0.1 eV, so beside a steep edge they take in its tail.", "The rest of the states lies in shells that aren't named, such as most elements' outer s, or in no orbital, as between the atoms. Most metals' empty p shells aren't projected on, so their neighbours' counts and shares take in part of that weight.", "The d shell of Y is wide enough to take in part of the neighbours' states, so its weight in the filled states and at the Fermi level can be too high.", "The remaining notes are on the crystal's structure and ground state.", "r²SCAN+U can choose the wrong magnetic order, or give one to a crystal that really has none."], "caution": "The crystal's structure or ground state is in some doubt; see the notes after the results.", "structure": {"cell": {"a": 5.231, "b": 5.605, "c": 9.116, "beta": 124.65}, "sites": [["Y", "4e", 0.23, 0.075, 0.7498], ["Ni", "2a", 0, 0, 0], ["Fe", "2d", 0.5, 0, 0.5], ["O", "4e", 0.1447, 0.1886, 0.4472], ["O", "4e", 0.2534, 0.6961, 0.4447], ["O", "4e", 0.3589, 0.0338, 0.252]], "relaxed_in": "r²SCAN+U (U = 2.4 eV on Ni and 2.5 eV on Fe)", "starting_structure": "a calculated one from the Alexandria database"}, "values": {"filled_shells": {"Y 4d": {"electrons_per_atom": 1.2, "centre_eV": -3.77, "lower_mark_eV": -5.9, "upper_mark_eV": -1.9}, "Ni 3d": {"electrons_per_atom": 8.1, "centre_eV": -3.67, "lower_mark_eV": -5.8, "upper_mark_eV": -1.5}, "Fe 3d": {"electrons_per_atom": 5.6, "centre_eV": -6.4, "lower_mark_eV": -7.5, "upper_mark_eV": -2.7}, "O 2p": {"electrons_per_atom": 5.0, "centre_eV": -3.22, "lower_mark_eV": -5.7, "upper_mark_eV": -1.4}}, "states_at_the_fermi_level_per_eV_per_atom": 0.12, "mean_states_per_eV_per_atom_in_ranges_from_the_fermi_level": {"−1.5 to 0 eV": 0.31, "−0.3 to 0 eV": 0.12, "0 to 0.3 eV": 0.15, "0 to 1.5 eV": 0.067}, "shares_at_the_fermi_level_percent": {"O 2p": 69, "Ni 3d": 14, "Fe 3d": 12, "Y 4d": 2, "the rest": 3}, "states_at_the_fermi_level_per_eV_per_atom_of_its_element": {"Y 4d": 0.013, "Ni 3d": 0.18, "Fe 3d": 0.15, "O 2p": 0.14}}, "ground_state": {"method": "r²SCAN+U", "program": "our DFT code", "energy_above_hull_meV_per_atom": 12, "magnetic_order": "ferromagnetic"}, "notes_on_the_results": {"notes": ["Within 1.5 eV of the Fermi level the density of states, per eV and atom and averaged over about 0.1 eV, is highest (0.87) at −1.40 eV. Unaveraged, it is under 0.002, as in a gap or a very light band, from about +0.82 to +1.57 eV.", "The remaining notes are on the crystal's structure and ground state.", "The electrons with a U may settle in several states, and this is the lowest that a search found in this cell.", "The crystal comes out as a metal with its U, which suits insulators: a U favours moments, and an order of charges or orbitals that would open a gap can be missed."]}, "run_times": {"this_property": ["Our DFT code, r²SCAN+U single point with density of states (20 atoms, 245 k-points, 1,404-point k-mesh for the density of states, spin-polarised): 2.7 min on 16 vCPUs (AMD EPYC)."]}}